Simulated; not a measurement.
{"formula": "CaIr2GaP", "space_group": "P4/nmm", "property": "band gap", "method": {"name": "HSE06, without phonons or spin–orbit coupling, but for the values that name the coupling", "program": "dft", "known_error": "In our tests HSE06 closed several narrow gaps, of up to 0.3 eV, and an optical one of 0.75 eV. A zero can also be false where the real crystal has a lower symmetry."}, "structure": {"origin_choice": 2, "cell": {"a": 4.019, "c": 10.367}, "sites": [["Ca", "2c", 0.25, 0.25, 0.2473], ["Ir", "2a", 0.75, 0.25, 0], ["Ir", "2c", 0.25, 0.25, 0.6512], ["Ga", "2b", 0.75, 0.25, 0.5], ["P", "2c", 0.25, 0.25, 0.8722]], "relaxed_in": "r²SCAN", "starting_structure": "a guess, made by putting other elements into another crystal's structure, and relaxing or resizing it with learned potentials"}, "values": {"band_gap_eV": 0.0, "band_gap_with_spin_orbit_eV": 0.0}, "ground_state": {"method": "r²SCAN", "program": "dft", "energy_above_hull_meV_per_atom": 3, "band_gap_eV": 0.0, "band_gap_with_spin_orbit_eV": 0.0, "magnetic_order": "none"}, "notes_on_the_results": {"notes": ["When HSE06 is made self-consistent with spin–orbit coupling, there is still no gap."]}, "run_times": {"this_property": ["HSE06 single point with band energies (10 atoms, 147 k-points, bands at 5 k-points): 2.0 min on 16 vCPUs (AMD EPYC).", "r²SCAN+SOC single point with band energies (10 atoms, 192 k-points, with a search for the band edges over many further k-points): 15 s on 16 vCPUs (AMD EPYC).", "HSE06+SOC single point with band energies (10 atoms, 147 k-points, bands at 2 k-points): 3.9 min on 32 vCPUs (AMD EPYC).", "Together these used 2.7 vCPU-hours."]}}